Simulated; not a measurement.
{"formula": "LaMg2Ga4", "space_group": "Immm", "property": "orbital make-up of the electronic states", "method": {"name": "r²SCAN, with Löwdin's projections of the states", "program": "our DFT code", "known_error": "In our tests on 61 crystals, our DFT code and VASP agreed within 0.05 eV on a centre and 1 point on a share nine times in ten, but another choice of orbitals often changes a share by 10 to 60% of itself, and typically moves a centre by 0.1 eV, or by 0.3 for an early metal's d and 0.7 for a metal's p."}, "notes": ["Our DFT code projects the states on free atoms' orbitals, made orthogonal by Löwdin's method, and our own script averages over energy, so counts and shares are approximate.", "A shell's centre is the mean energy of the middle 80% of its filled states, over all its element's atoms, and its marks are the means around their 10% and 90% points. Its count includes its share of the bonds, so a formally empty shell has one too.", "Energies are from the Fermi level, and states are counted down to −12 eV, or −17 for La 5d, Ga 4s and Ga 4p. A shell may have gaps between its marks, so its centre is a mean and needn't be a level. Weight in a distant band can pull a mark far out, and the centre too.", "Densities of states are of both spins, and are converged to about 5%, except beside narrow peaks and in dips. Those at the Fermi level are averaged over about 0.1 eV, so beside a steep edge they take in its tail.", "The rest of the states lies in shells that aren't named, such as most elements' outer s, or in no orbital, as between the atoms. Most metals' empty p shells aren't projected on, so their neighbours' counts and shares take in part of that weight.", "The d shell of La is wide enough to take in part of the neighbours' states, so its weight in the filled states and at the Fermi level can be too high.", "The f shell of La is empty in the free atom, so its count is mixed in from other states, and its weight in the filled states and at the Fermi level depends much on the projection."], "values": {"filled_shells": {"La 5d": {"electrons_per_atom": 2.2, "centre_eV": -2.14, "lower_mark_eV": -7.0, "upper_mark_eV": -0.3}, "La 4f": {"electrons_per_atom": 0.1, "centre_eV": -1.48, "lower_mark_eV": -4.7, "upper_mark_eV": -0.2}, "Ga 4s": {"electrons_per_atom": 1.1, "centre_eV": -6.47, "lower_mark_eV": -8.8, "upper_mark_eV": -2.4}, "Ga 4p": {"electrons_per_atom": 2.6, "centre_eV": -2.43, "lower_mark_eV": -6.6, "upper_mark_eV": -0.5}}, "states_at_the_fermi_level_per_eV_per_atom": 0.39, "mean_states_per_eV_per_atom_in_ranges_from_the_fermi_level": {"−1.5 to 0 eV": 0.55, "−0.3 to 0 eV": 0.47, "0 to 0.3 eV": 0.29, "0 to 1.5 eV": 0.31}, "shares_at_the_fermi_level_percent": {"Ga 4p": 60, "La 5d": 27, "Ga 4s": 4, "La 4f": 3, "the rest": 7}, "states_at_the_fermi_level_per_eV_per_atom_of_its_element": {"La 5d": 0.73, "La 4f": 0.076, "Ga 4s": 0.026, "Ga 4p": 0.4}}, "structure": {"cell": {"a": 4.204, "b": 4.309, "c": 16.887}, "sites": [["La", "2a", 0, 0, 0], ["Mg", "4j", 0.5, 0, 0.1859], ["Ga", "4i", 0, 0, 0.4261], ["Ga", "4j", 0.5, 0, 0.3467]], "relaxed_in": "r²SCAN", "starting_structure": "a calculated one from the Alexandria database"}, "ground_state": {"method": "r²SCAN", "program": "our DFT code", "energy_above_hull_meV_per_atom": 11, "magnetic_order": "none"}, "notes_on_the_results": {"notes": ["Within 1.5 eV of the Fermi level the density of states, per eV and atom and averaged over about 0.1 eV, is highest (0.69) at −0.90 eV. It stays above half of that from −2.48 to +0.03 eV, which reaches beyond those 1.5 eV. Within 1.5 eV of the Fermi level it is lowest (0.20) at +1.00 eV."]}, "run_times": {"this_property": ["Our DFT code, r²SCAN single point with density of states (7 atoms, 9×9×9 k-mesh, 16×16×16 k-mesh for the density of states): 31 s on 16 vCPUs (AMD EPYC)."]}}